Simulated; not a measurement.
{"formula": "Ca2InBi6", "space_group": "C2/m", "property": "Bader charges", "method": {"name": "r²SCAN+rVV10, with Bader's analysis of the density", "program": "our DFT code", "known_error": "In our tests on over 100 crystals, our DFT code's and VASP's mean charges of an element differed by 0.01 e in the median, and by about 0.3 e at most, in perchlorates, where our DFT code's match a calculation with all the electrons."}, "notes": ["Sites are numbered by element in the order of the structure's list, and are given only where an element's atoms differ by 0.05 e or more.", "A Bader charge is not an oxidation state: in a salt it's usually smaller, and in an alloy it also counts how the atoms share the space.", "Our own script averages the atoms' charges, and gives any maximum of the density on a bond between two like atoms of a non-metal or metalloid to those atoms.", "Electrons between the atoms, as in an electride, count as an atom's unless the density has a maximum there.", "The values leave out spin–orbit coupling."], "values": {"mean_charges_e": {"Ca": 1.35, "In": -0.1, "Bi": -0.43}, "charges_of_unlike_sites_e": {"Bi1": -0.63, "Bi2": -0.5, "Bi3": -0.17}, "mean_basin_volumes_Å3": {"Ca": 15.2, "In": 28.4, "Bi": 36.6}}, "structure": {"cell": {"a": 17.112, "b": 4.355, "c": 8.744, "beta": 121.41}, "sites": [["Ca", "4i", 0.4352, 0, 0.652], ["In", "2a", 0, 0, 0], ["Bi", "4i", 0.0965, 0, 0.6641], ["Bi", "4i", 0.2082, 0, 0.3172], ["Bi", "4i", 0.351, 0, 0.9935]], "relaxed_in": "r²SCAN+rVV10", "starting_structure": "a calculated one from the Alexandria database"}, "ground_state": {"method": "r²SCAN+rVV10", "program": "our DFT code", "energy_above_hull_meV_per_atom": 121, "magnetic_order": "none"}, "run_times": {"this_property": ["Our DFT code, r²SCAN+rVV10 single point with Bader charges (9 atoms, 384 k-points): 16 s on 16 vCPUs (AMD EPYC)."]}}